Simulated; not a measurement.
{"formula": "Cs2Li2USe4", "space_group": "C2/m", "property": "orbital make-up of the electronic states", "method": {"name": "r²SCAN+rVV10, with Löwdin's projections of the states", "program": "our DFT code", "known_error": "In our tests on 61 crystals, our DFT code and VASP agreed within 0.05 eV on a centre and 1 point on a share nine times in ten, but another choice of orbitals often changes a share by 10 to 60% of itself, and typically moves a centre by 0.1 eV, or by 0.3 for an early metal's d and 0.7 for a metal's p."}, "notes": ["Our DFT code projects the states on free atoms' orbitals, made orthogonal by Löwdin's method, and our own script averages over energy, so counts and shares are approximate.", "A shell's centre is the mean energy of the middle 80% of its filled states, over all its element's atoms, and its marks are the means around their 10% and 90% points. Its count includes its share of the bonds, so a formally empty shell has one too.", "Energies are from the valence-band top, and states are counted down to −12 eV, or −17 for Cs 5p, U 6d and Se 4p. A shell may have gaps between its marks, so its centre is a mean and needn't be a level. Weight in a distant band can pull a mark far out, and the centre too.", "In reality the 5f states of U are much changed by spin–orbit coupling and by correlation, which are left out, so their figures are only a rough guide.", "The shares of the highest filled and the lowest empty state are means over any states that are degenerate with them. Those within 0.3 eV can differ, since a flatter band nearby can outweigh that state.", "The rest of the states lies in shells that aren't named, such as most elements' outer s, or in no orbital, as between the atoms. Most metals' empty p shells aren't projected on, so their neighbours' counts and shares take in part of that weight.", "The empty d shell of Cs isn't projected on, so the other atoms' shares take in part of that weight.", "The d shell of U is wide enough to take in part of the neighbours' states, so its weight in the filled states can be too high.", "These states are calculated without spin–orbit coupling, which would split Cs 5p and Se 4p.", "The remaining notes are on the crystal's structure and ground state.", "A partly filled 5f shell has several states in r²SCAN, and a calculation can end in one that is up to 0.1 eV per atom above the lowest, with another gap and another ranking of the magnetic orders.", "The ground state's moments on uranium are the spins alone, without the orbital moments that spin–orbit coupling brings. The real moments on uranium, and their order, may be quite different, or they may vanish.", "r²SCAN puts the filled 5f levels of uranium too high and the empty ones too low, so the real gap may be much wider than r²SCAN's.", "With spin–orbit coupling a gap in r²SCAN+rVV10 is usually too narrow, so it needn't be nearer the real one than the gap without.", "r²SCAN+rVV10 can choose the wrong magnetic order, or give one to a crystal that really has none."], "caution": "The crystal's structure or ground state is in some doubt; see the notes after the results.", "structure": {"cell": {"a": 15.609, "b": 4.325, "c": 8.19, "beta": 108.76}, "sites": [["Cs", "4i", 0.1387, 0, 0.5627], ["Li", "4i", 0.3198, 0, 0.015], ["U", "2a", 0, 0, 0], ["Se", "4i", 0.1901, 0, 0.1521], ["Se", "4i", 0.483, 0, 0.2217]], "relaxed_in": "r²SCAN+rVV10", "starting_structure": "a calculated one from the Alexandria database"}, "values": {"filled_shells": {"Cs 5p": {"electrons_per_atom": 6.0, "centre_eV": -8.81, "lower_mark_eV": -9.1, "upper_mark_eV": -8.6}, "U 6d": {"electrons_per_atom": 2.4, "centre_eV": null, "lower_mark_eV": null, "upper_mark_eV": -1.9}, "U 5f": {"electrons_per_atom": 2.9, "centre_eV": -0.6, "lower_mark_eV": -1.9, "upper_mark_eV": 0.0}, "Se 4p": {"electrons_per_atom": 4.9, "centre_eV": -2.08, "lower_mark_eV": -3.2, "upper_mark_eV": -1.2}}, "shares_within_0.3_eV_of_the_valence_band_top_percent": {"U 5f": 88, "Se 4p": 10, "U 6d": 1, "the rest": 1}, "shares_within_0.3_eV_of_the_conduction_band_bottom_percent": {"U 5f": 82, "Se 4p": 13, "U 6d": 1, "the rest": 4}, "shares_of_the_highest_filled_state_percent": {"U 5f": 85, "Se 4p": 14, "the rest": 1}, "shares_of_the_lowest_empty_state_percent": {"U 5f": 82, "Se 4p": 12, "the rest": 6}}, "ground_state": {"method": "r²SCAN+rVV10", "program": "our DFT code", "energy_above_hull_meV_per_atom": 0, "magnetic_order": "antiferromagnetic"}, "notes_on_the_results": {"notes": ["Part of U 6d lies far down, among the s bands, which pull its lower mark down to −12.3 eV, and can pull its centre too, which comes out at −3.92 eV, so neither is given as a value.", "The highest energy at which Cs 5p holds most of the states is −8.48 eV, and the next band begins 4.85 eV above that.", "The remaining notes are on the crystal's structure and ground state.", "The ground state's band edges weren't searched for again with spin–orbit coupling, so its gap with that may be too wide."]}, "run_times": {"this_property": ["Our DFT code, r²SCAN+rVV10 single point with density of states, with its SCF unconverged (36 atoms, 48 k-points, 210-point k-mesh for the density of states, spin-polarised): 11 min on 16 vCPUs (AMD EPYC).", "Our DFT code, r²SCAN+rVV10 single point with density of states (36 atoms, 48 k-points, 210-point k-mesh for the density of states, spin-polarised): 33 min on 32 vCPUs (Intel Xeon).", "Together these used 20 vCPU-hours."]}}